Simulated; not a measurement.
{"subject": "Diffusion of one Cu adatom on bare MgO(100)", "series": ["Adatoms on bare MgO(100), in which the adatom changes", "Cu adatoms on bare faces of compounds and semiconductors, in which the substrate changes"], "substrate": "The cell has Mg₄₈O₄₈ and one adatom, in 11.87 × 11.87 Å at 90°, and is 19.7 Å high. The slab was cut from the bulk crystal, with 3 planes, of which the lowest is held. Its back is bare. Its lattice constants are r²SCAN+rVV10's. The clean slab was relaxed in each semilocal method, also from one random shake, which found nothing lower by over 0.02 eV.", "method": {"r²SCAN+rVV10": "Plane-wave PAW in the DFT code, with a cutoff of 570 eV (the middle of a smooth one), 2 × 2 k-points shifted off Γ, Gaussian smearing of 0.01 eV extrapolated to zero, and a dipole correction. Spin is collinear, with a free moment. Each site and saddle is converged to 0.03 eV/Å on DFT's own forces, and each saddle's DFT curvature along its path is negative or nearly zero, unless a doubt says otherwise. Forces had an SCF tolerance of 1e-6 eV an atom, which is looser than the default. Each energy had the default, and the program's search for lower electronic states.", "rev-vdW-DF2": "Converged in the same way in the same cell, with a cutoff of 510 eV. Its points began at r²SCAN+rVV10's, and it had no search of its own for other sites or paths.", "PBEsol": "Converged in the same way in the same cell, with a cutoff of 510 eV. Its points began at r²SCAN+rVV10's, and it had no search of its own for other sites or paths.", "HSE06+D3(BJ)": "Single points on r²SCAN+rVV10's structures, at 510 eV, with the search for lower electronic states. D3 has its published weights, under which its coefficients can jump along a path, so the barriers are HSE06's without it. Only each route's highest saddle was repeated.", "search": "The learned potential PET-MAD-S v1.6.0 and then PET-OMat-S v1.0.0, corrected to this case's 12 r²SCAN+rVV10 points, proposed the structures. From 6 unlike places it found 1 site and traced 1 path between sites. Exchange with the surface's atoms isn't covered. Every energy here is DFT's, but which sites a saddle joins, and the stability of each point in other directions, rest on that corrected potential. Routes that stop at a minimum beneath the surface weren't sought.", "left_out": "The energies have no zero-point or thermal part, and no spin–orbit coupling. The cell is neutral, and the surface has no defects but those named."}, "known_errors": ["Against 87 measured barriers on flat faces, mostly of metals, r²SCAN+rVV10's median error is 26% (0.08 eV), more often too high than too low, which misses our mark of 20%. Between cases that share an adatom or a substrate and differ by over 0.1 eV, it has the right order in 169 of 186 pairs, with a mean error of 47% of the mean difference. The measurements have errors too, and those of different laboratories sometimes differ severalfold. Only 9 of them aren't on metals (Ge(001), Si(001), TiO2(110), graphene), and there the median error is 31% (0.09 eV), or 26% in PBEsol.", "Against 26 measured adsorption energies of metal atoms, nearly all on metals, r²SCAN+rVV10's median error is 26% (0.53 eV; always guessing the measured median gives 15%), and it binds too strongly in 21. That misses our mark of 10%.", "A harder search from other starts, begun on another potential, was made for 19 random cases of this sort (4 slower ones, on the less symmetric faces above all, had not ended, and may do worse). It changed 1 of 18 barriers by over 0.03 eV (+0.12 eV), and 3 more had a value in only one of the searches. Rearranged structures are only met by chance, and it met one over 0.1 eV below the usual search's lowest in 4 of those cases. In one its lowest site was 0.1 eV (3%) lower.", "Thicker or wider slabs of this sort weren't tried with an adatom."], "meanings": "An adsorption energy is from the clean slab and the free atom, and is negative where the atom binds. A barrier for hopping is the highest saddle on the lowest route that was found from the adatom's lowest site to a copy of it, less that site's energy. A structure counts as rearranged, and not as a site, if an atom of the slab has left its place, or if the adatom lies over 2 Å below where it would touch the slab from above (by covalent radii).", "energies_eV": {"barrier for hopping, in the easiest direction": {"r²SCAN+rVV10": 0.578, "rev-vdW-DF2": 0.474, "PBEsol": 0.528, "HSE06": 0.48}, "adsorption energy": {"r²SCAN+rVV10": -1.364, "rev-vdW-DF2": -1.046, "PBEsol": -1.227, "HSE06+D3(BJ)": -1.1}}, "agreement_between_methods": ["The barrier for hopping spans 0.104 eV among these 4 methods, or 20% of their mean size.", "The adsorption energy spans 0.318 eV among these 4 methods, or 27% of their mean size.", "They agree on the sign of each energy that more than one of them gives."], "rates_per_second": {"about": "At 25, 100, 250 and 400 °C, for crossing one copy of that saddle from the site that its barrier counts from, by transition-state theory with no tunnelling or recrossing. Every method takes r²SCAN+rVV10's prefactors, which treat the adatom alone, on a held slab, as a quantum harmonic oscillator. The prefactors haven't been checked against measurements, and an error of 0.1 eV in a barrier changes a rate 49-fold at 25 °C and 5.6-fold at 400 °C.", "hopping, in the easiest direction": {"prefactor": "1.8e12, 1.8e12, 1.8e12, 1.8e12 (from vibrations of 1.6, 1.6 and 6.0 THz at the site, and 2.6 and 3.4 THz across the saddle)", "r²SCAN+rVV10": "3.1e2, 2.9e4, 4.9e6, 8.5e7", "rev-vdW-DF2": "1.8e4, 7.3e5, 4.9e7, 5.1e8", "PBEsol": "2.2e3, 1.4e5, 1.5e7, 2.0e8", "HSE06": "1.4e4, 6.0e5, 4.3e7, 4.6e8", "fastest_over_slowest": "57, 25, 10, 6"}}, "routes_in_r²SCAN+rVV10": {"barrier for hopping, in the easiest direction": "Routes of this height span the whole plane. On the corrected potential one of them has 1 move, of 3.0 Å, and advances by (0.0, 3.0) Å."}, "sites_and_saddles_in_r²SCAN+rVV10": {"lowest site": {"nearest_neighbours_A": "1 O at 1.91, 2 Mg at 2.92, 2 Mg at 2.93", "height_over_the_clean_slab's_outermost_atom_A": 1.96, "most_displaced_atom_of_the_slab": "Mg, by 0.06 Å", "adatom's_Bader_charge_e": -0.15, "adatom's_Hirshfeld_moment_muB": 0.77, "cell's_moment_muB": 1.0, "highest_filled_and_lowest_empty_level_at_the_sampled_k_points_from_the_vacuum_eV": {"r²SCAN+rVV10": [-4.04, -2.56], "HSE06+D3(BJ)": [-4.02, -2.11]}, "atoms_around_the_adatom_A": "Cu 0.00 0.00 0.00; O 0.00 0.00 -1.91; Mg 1.52 1.52 -1.98; Mg 1.52 -1.52 -1.98; Mg -1.53 -1.52 -1.98; Mg -1.53 1.52 -1.98; O 2.97 0.00 -1.97; O 0.00 -2.97 -1.97; O 0.00 2.97 -1.97; O -2.97 0.00 -1.97; Mg 0.00 0.00 -4.09"}, "saddle of the hop": {"energy_over_the_lowest_site_eV": 0.578, "nearest_neighbours_A": "2 O at 2.43, 2 Mg at 2.57", "height_over_the_clean_slab's_outermost_atom_A": 1.98, "most_displaced_atom_of_the_slab": "Mg, by 0.07 Å", "adatom's_Bader_charge_e": -0.13, "adatom's_Hirshfeld_moment_muB": 0.71, "cell's_moment_muB": 1.0, "highest_filled_and_lowest_empty_level_at_the_sampled_k_points_from_the_vacuum_eV": {"r²SCAN+rVV10": [-4.08, -2.79], "HSE06+D3(BJ)": [-4.01, -2.38]}, "adatom's_rough_share_of_the_motion_along_the_path": 0.94, "atoms_around_the_adatom_A": "Cu 0.00 0.00 0.00; O -1.46 0.00 -1.94; O 1.46 0.00 -1.94; Mg 0.00 -1.55 -2.05; Mg 0.00 1.55 -2.04; Mg 2.97 -1.49 -2.00; Mg -2.97 1.49 -2.00; Mg -2.97 -1.49 -2.00; Mg 2.97 1.49 -2.00; O 1.49 -2.98 -2.00; O -1.49 -2.98 -2.00; O -1.49 2.98 -2.00; O 1.49 2.98 -2.00"}}, "clean_surface": {"band_edges_on_a_Γ_centred_2x2_mesh_from_the_vacuum_eV": {"r²SCAN+rVV10": [-5.46, -1.36], "HSE06+D3(BJ)": [-6.11, -1.22]}, "the_same_at_the_k_points_of_the_adatom's_runs,_which_can_miss_the_edges": {"r²SCAN+rVV10": [-5.54, -1.15], "HSE06+D3(BJ)": [-6.19, -1.01]}}, "free_atom": {"moment_muB": {"r²SCAN+rVV10": 1.0, "rev-vdW-DF2": 1.0, "PBEsol": 1.0, "HSE06+D3(BJ)": 1.0}}, "run_times": ["r²SCAN+rVV10 relaxation of a clean slab (96 atoms): 101 s on 16 vCPUs (AMD EPYC).", "search for sites and paths on the learned potential PET-MAD-S v1.6.0 (97 atoms): 69 s on 8 vCPUs (AMD EPYC).", "r²SCAN+rVV10 single points that steer the search in the DFT code, 4 runs (97 atoms): 52 to 203 s each on 16 vCPUs (AMD EPYC, Intel Xeon).", "search for sites and paths on the learned potential PET-OMat-S v1.0.0, corrected to the DFT points so far, 3 runs (97 atoms): 77 to 267 s each on 8 vCPUs (AMD EPYC, Intel Xeon).", "r²SCAN+rVV10 points that settle a minimum, and its search for lower states, in the DFT code (97 atoms): 314 s on 16 vCPUs (AMD EPYC).", "r²SCAN+rVV10 points that settle a saddle, and its search for lower states, in the DFT code (97 atoms): 257 s on 16 vCPUs (AMD EPYC).", "r²SCAN+rVV10 single point of a clean slab, with the search for lower states, in the DFT code (96 atoms): 78 s on 16 vCPUs (AMD EPYC).", "r²SCAN+rVV10 states of a free atom in the DFT code (1 atoms): 40 s on 8 vCPUs (AMD EPYC).", "r²SCAN+rVV10 single point of a clean slab, for its band edges, in the DFT code (96 atoms): 11 s on one H200.", "r²SCAN+rVV10 single points for the adatom's vibrations in the DFT code, 2 runs (97 atoms): 272 to 363 s each on 16 vCPUs (AMD EPYC).", "rev-vdW-DF2 relaxation of a clean slab, 2 runs (96 atoms): 23 to 86 s each on 16 vCPUs (AMD EPYC).", "rev-vdW-DF2 single point of a clean slab, with the search for lower states, in the DFT code (96 atoms): 56 s on 16 vCPUs (AMD EPYC).", "rev-vdW-DF2 states of a free atom in the DFT code (1 atoms): 20 s on 8 vCPUs (AMD EPYC).", "rev-vdW-DF2 points that settle a minimum, and its search for lower states, in the DFT code (97 atoms): 136 s on 16 vCPUs (AMD EPYC).", "rev-vdW-DF2 points that settle a saddle, and its search for lower states, in the DFT code (97 atoms): 171 s on 16 vCPUs (AMD EPYC).", "PBEsol relaxation of a clean slab, 2 runs (96 atoms): 11 to 59 s each on 16 vCPUs (AMD EPYC).", "PBEsol single point of a clean slab, with the search for lower states, in the DFT code (96 atoms): 64 s on 16 vCPUs (AMD EPYC).", "PBEsol states of a free atom in the DFT code (1 atoms): 11 s on 8 vCPUs (AMD EPYC).", "PBEsol points that settle a minimum, and its search for lower states, in the DFT code (97 atoms): 102 s on 16 vCPUs (AMD EPYC).", "PBEsol points that settle a saddle, and its search for lower states, in the DFT code (97 atoms): 158 s on 16 vCPUs (AMD EPYC).", "HSE06+D3(BJ) single point of a clean slab, with the search for lower states, in the DFT code (96 atoms): 37 s on one H200.", "HSE06+D3(BJ) states of a free atom in the DFT code (1 atoms): 29 s on 8 vCPUs (AMD EPYC).", "HSE06+D3(BJ) single point of a clean slab, for its band edges, in the DFT code (96 atoms): 11 s on one H200.", "HSE06+D3(BJ) single points, with the search for lower states, in the DFT code (97 atoms): 66 s on one H200."]}